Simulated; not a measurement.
{"formula": "MoN2F5", "space_group": "Immm", "property": "infrared spectrum", "method": {"name": "r²SCAN+U+rVV10 (U = 2.7 eV on Mo), from the harmonic vibrations at Γ and the Born charges, with those charges from Berry phases, and with the electronic permittivity in HSE06", "program": "dft", "known_error": "In our tests of r²SCAN on 200 measured infrared and Raman lines of 41 crystals, half of the frequencies were within 1.6% and nine in ten within 7%, soft ones worst, but no intensity was compared with a measurement; none of those tests was on a magnet."}, "notes": ["In our tests HSE06's electronic permittivity was 5% below the measured one in MnO, and 7 to 25% below PBEsol+U's in four oxides.", "By symmetry, the optical modes are 3Ag + 2B1g + B2g + 3B3g, seen in Raman spectra alone; 4B1u + 4B2u + 3B3u, seen in infrared spectra alone; and Au, seen in neither.", "Only a few kinds of bond are examined in naming a mode's motion, so it may also stretch others.", "The magnetic order has less symmetry than the atoms, and the modes are averaged over its domains, so any splitting that it causes is left out.", "The lines are at their harmonic, transverse frequencies. Stability away from Γ wasn't calculated. Intensities are areas, averaged over directions and for a mole of the formula as it's written. A relative one has the largest as 100, and is null where symmetry forbids the line. Brackets give the direction of the field that is absorbed. Only the main shares of the kinetic energy are given.", "The remaining notes are on the crystal's structure and ground state.", "r²SCAN+U+rVV10 can choose the wrong magnetic order, or give one to a crystal that really has none.", "A U can give moments to a compound with one d electron that really has none, as it does the metal SrVO₃, and VO₂, whose ions really pair."], "caution": "Some of these results are doubtful; see the notes after them.", "values": {"infrared_active_lines": 11, "strongest_line_cm-1": 481, "its_intensity_km_per_mol": 702, "total_intensity_km_per_mol": 2169, "highest_polar_longitudinal_frequency_cm-1": 770, "lines": [{"frequency_cm-1": 52, "symmetry": "B3g", "relative_intensity": null, "raman_active": true, "kinetic_energy": "F 98%"}, {"frequency_cm-1": 84, "symmetry": "B3u (∥ a)", "relative_intensity": 0, "raman_active": false, "kinetic_energy": "N 85%", "motion": "shifts N₂ groups"}, {"frequency_cm-1": 91, "symmetry": "B1g", "relative_intensity": null, "raman_active": true, "kinetic_energy": "N 86%", "motion": "turns N₂ groups"}, {"frequency_cm-1": 94, "symmetry": "B1u (∥ c)", "relative_intensity": 0, "raman_active": false, "kinetic_energy": "N 85%", "motion": "shifts N₂ groups"}, {"frequency_cm-1": 95, "symmetry": "B2u (∥ b)", "relative_intensity": 0, "raman_active": false, "kinetic_energy": "N 84%", "motion": "shifts N₂ groups"}, {"frequency_cm-1": 97, "symmetry": "Au", "relative_intensity": null, "raman_active": false, "kinetic_energy": "F 100%"}, {"frequency_cm-1": 131, "symmetry": "B3g", "relative_intensity": null, "raman_active": true, "kinetic_energy": "N 97%", "motion": "turns N₂ groups"}, {"frequency_cm-1": 141, "symmetry": "B2u (∥ b)", "relative_intensity": 6, "raman_active": false, "kinetic_energy": "F 90%"}, {"frequency_cm-1": 170, "symmetry": "B1g", "relative_intensity": null, "raman_active": true, "kinetic_energy": "F 86%"}, {"frequency_cm-1": 174, "symmetry": "B3u (∥ a)", "relative_intensity": 34, "raman_active": false, "kinetic_energy": "F 61%, Mo 36%"}, {"frequency_cm-1": 180, "symmetry": "B2g", "relative_intensity": null, "raman_active": true, "kinetic_energy": "F 100%"}, {"frequency_cm-1": 186, "symmetry": "B1u (∥ c)", "relative_intensity": 0, "raman_active": false, "kinetic_energy": "F 97%"}, {"frequency_cm-1": 250, "symmetry": "B2u (∥ b)", "relative_intensity": 3, "raman_active": false, "kinetic_energy": "F 89%"}, {"frequency_cm-1": 264, "symmetry": "B1u (∥ c)", "relative_intensity": 4, "raman_active": false, "kinetic_energy": "F 81%, Mo 19%"}, {"frequency_cm-1": 304, "symmetry": "Ag", "relative_intensity": null, "raman_active": true, "kinetic_energy": "F 100%"}, {"frequency_cm-1": 481, "symmetry": "B3u (∥ a)", "relative_intensity": 100, "raman_active": false, "kinetic_energy": "F 93%", "motion": "stretches Mo–F"}, {"frequency_cm-1": 528, "symmetry": "B3g", "relative_intensity": null, "raman_active": true, "kinetic_energy": "F 100%", "motion": "stretches Mo–F"}, {"frequency_cm-1": 668, "symmetry": "B2u (∥ b)", "relative_intensity": 81, "raman_active": false, "kinetic_energy": "F 74%, Mo 26%", "motion": "stretches Mo–F"}, {"frequency_cm-1": 698, "symmetry": "B1u (∥ c)", "relative_intensity": 80, "raman_active": false, "kinetic_energy": "F 70%, Mo 30%", "motion": "stretches Mo–F"}, {"frequency_cm-1": 713, "symmetry": "Ag", "relative_intensity": null, "raman_active": true, "kinetic_energy": "F 100%", "motion": "stretches Mo–F"}, {"frequency_cm-1": 2413, "symmetry": "Ag", "relative_intensity": null, "raman_active": true, "kinetic_energy": "N 100%", "motion": "stretches N–N"}]}, "structure": {"cell": {"a": 4.015, "b": 7.359, "c": 8.681}, "sites": [["Mo", "2a", 0, 0, 0], ["N", "4h", 0, 0.0743, 0.5], ["F", "2b", 0, 0.5, 0.5], ["F", "8l", 0, 0.1715, 0.1548]], "relaxed_in": "r²SCAN+U+rVV10 (U = 2.7 eV on Mo)", "starting_structure": "a calculated one from the Alexandria database"}, "ground_state": {"method": "r²SCAN+U+rVV10", "program": "dft", "energy_above_hull_meV_per_atom": 50, "magnetic_order": "antiferromagnetic"}, "notes_on_the_results": {"notes": ["The second strongest line, at 668 cm⁻¹, is 81% as strong as the strongest, so a small error could make them change places.", "The Born charges, as means over directions and each element's atoms, are 5.08 for Mo, 0.01 for N and −1.02 for F. A line's dipole needn't follow from the mean Born charges, since their principal values run from −3.41 to −0.36 for F.", "The remaining notes are on the crystal's structure and ground state.", "The gap in r²SCAN+U+rVV10 may be too narrow, but a U on Mo or W can also open a gap in a crystal that is really a metal."]}, "run_times": {"this_property": ["r²SCAN+U+rVV10 finite-difference Γ-point phonons with their ground state (16 atoms, 64 k-points, spin-polarised): 93 s on 16 vCPUs (AMD EPYC).", "r²SCAN+U+rVV10 single point with Berry-phase polarisation, 15 runs (16 atoms, 100 k-points, spin-polarised): 5 to 47 s each on 16 vCPUs, summing to 6.1 min.", "HSE06 single point (16 atoms, 3×3×3 k-mesh, spin-polarised): 60 s on 16 vCPUs (AMD EPYC).", "HSE06 DFPT permittivity and Born charges with their ground state (16 atoms, 3×3×3 k-mesh, further k-points of its own for the field's response, spin-polarised): 4.0 min on 32 vCPUs (Intel Xeon).", "Together these used 4.5 vCPU-hours."]}}